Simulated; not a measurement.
{"formula": "Ba2TiSnO6", "space_group": "Fm-3m", "property": "dielectric response", "method": {"name": "r²SCAN perturbation theory, at 0 K", "program": "dft", "known_error": "In our tests against measurements, in r²SCAN, electronic permittivities under 5, in transition metals' compounds, were typically 10% off (4 crystals), and static ones from 20 to 40 were 16% off (20, mostly measured at room temperature)."}, "notes": ["The indices and the reflectance, at normal incidence, hold well below the gap and above the vibrations, and the polarisability is by Clausius and Mossotti's relation.", "Tensors have x along a and y in the plane of a and b, and a Born tensor is that of the atom at its site's listed position, with a row for each direction of the field.", "The listed frequencies are harmonic, at Γ and transverse, with each degenerate set given once. Stability away from Γ wasn't calculated.", "The values leave out spin–orbit coupling.", "The remaining notes are on the crystal's structure and ground state.", "In a wide-gap oxide of Ti, V, Nb, Ta, Mo or W, the gap in r²SCAN is typically 0 to 15% below the measured edge of absorption, by our tests."], "caution": "Some of these results are doubtful; see the notes after them.", "values": {"static_permittivity": 29.8, "electronic_permittivity": 4.87, "ionic_permittivity": 25.0, "refractive_index": 2.21, "principal_refractive_indices": [2.207, 2.207, 2.207], "birefringence": 0.0, "reflectance_below_the_gap": 0.142, "electronic_polarisability_Å3_per_formula_unit": 18.0, "static_permittivity_tensor": [[29.8, 0, 0], [0, 29.8, 0], [0, 0, 29.8]], "electronic_permittivity_tensor": [[4.87, 0, 0], [0, 4.87, 0], [0, 0, 4.87]], "born_charges_e": [{"site": "Ba", "mean": 2.76}, {"site": "Ti", "mean": 5.96}, {"site": "Sn", "mean": 5.25}, {"site": "O", "mean": -2.79, "tensor": [[-4.31, 0, 0], [0, -2.03, 0], [0, 0, -2.03]]}], "infrared_active_frequencies_cm-1": [150, 243, 336, 531], "permittivity_that_each_adds": [4.47, 18.3, 1.06, 1.17], "other_optical_frequencies_cm-1": [127, 149, 271, 397, 439, 755], "highest_polar_longitudinal_frequency_cm-1": 689}, "structure": {"cell": {"a": 8.124}, "sites": [["Ba", "8c", 0.25, 0.25, 0.25], ["Ti", "4a", 0, 0, 0], ["Sn", "4b", 0.5, 0.5, 0.5], ["O", "24e", 0.2441, 0, 0]], "relaxed_in": "r²SCAN", "starting_structure": "a calculated one from the Alexandria database"}, "ground_state": {"method": "r²SCAN", "program": "dft", "energy_above_hull_meV_per_atom": 0, "magnetic_order": "none"}, "notes_on_the_results": {"notes": ["The k-mesh may be coarse for the vibrations. It wasn't refined further, since a small error in their forces would change the static permittivity by under 4%.", "Of the 25.0 that the ions add to the mean permittivity, 18.3 comes from the vibration at 243 cm⁻¹ (kinetic energy 64% O and 28% Sn) and 4.47 from that at 150 cm⁻¹ (49% Ba, 25% Sn and 20% O). The polar vibrations' mean frequency, weighted by what each adds and taken over inverse squares, is 219 cm⁻¹.", "The lowest optical vibration's kinetic energy is 100% Ba, and the highest one's 100% O.", "The structure's symmetry forbids piezoelectricity."]}, "run_times": {"this_property": ["r²SCAN DFPT Γ-point phonons, permittivity and Born charges with their ground state (10 atoms, 4×4×4 k-mesh, further k-points of its own for the field's response): 24 s on 4 vCPUs (AMD EPYC)."]}}